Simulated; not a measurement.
{"formula": "NaLuS2", "space_group": "R-3m", "property": "an insulator's quasiparticle gap, as photoemission measures it", "method": {"name": "a repeat of G₀W₀, starting from the crystal as relaxed in r²SCAN", "program": "Our DFT code for the ground state", "settings": {"start": "r²SCAN"}, "as_run": ["VASP couldn't repeat G₀W₀ from r²SCAN. VASP has no PAW file for GW of Lu."], "the_first_calculation_in_general": "One step of many-body perturbation theory corrects a starting functional's band edges for screened exchange and correlation. Excitons, phonons and spin–orbit coupling, which usually lower absorption edges, are left out. Started from r²SCAN it averaged 0.1 eV above 24 simple solids' measured gaps, and started from HSE06 0.3, scattering by 0.2. From r²SCAN, shallow filled d levels left gaps too narrow, by 1.4 eV in CuCl and 0.5 in ZnO, probably partly because our basis is incomplete. Our DFT code calculates the quasiparticle levels. Our own scripts extrapolate them in plane waves and k-points, interpolate the corrections onto the crystal's denser bands, and for heavy atoms may estimate spin–orbit coupling from its effect in r²SCAN."}, "values": {}, "structure": {"cell": {"a": 3.886, "c": 19.825}, "sites": [["Na", "3a", 0, 0, 0], ["Lu", "3b", 0, 0, 0.5], ["S", "6c", 0, 0, 0.2414]], "relaxed_in": "r²SCAN", "starting_structure": "a measured one from the Crystallography Open Database"}, "notes_on_the_results": {"notes": ["VASP couldn't repeat G₀W₀ from r²SCAN. VASP has no PAW file for GW of Lu."]}}